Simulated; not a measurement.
{"formula": "Mg3Ga4Ge2", "space_group": "P-62m", "property": "electric field gradients and quadrupole couplings", "method": {"name": "r²SCAN", "program": "dft", "known_error": "In our tests on 74 crystals, 83 quadrupole couplings of various elements lay typically 10% from the measured ones, and within 25% four times in five, though small ones can be far off."}, "notes": ["The gradients are for atoms at rest. Vzz is the tensor's principal value of largest size. A coupling is the size of eQVzz/h, for the isotope's tabulated quadrupole moment Q (Stone, IAEA, INDC(NDS)-0833, 2021). A site's number counts its element's sites in the structure's order."], "caution": "Some of these results are doubtful; see the notes after them.", "values": {"sites": {"Mg": {"Vzz_1e21_V_per_m2": 0.29, "asymmetry": 0.41, "isotope": "25Mg", "quadrupole_coupling_size_MHz": 1.37, "highest_NQR_line_MHz": 0.4}, "Ga1": {"Vzz_1e21_V_per_m2": 0.69, "asymmetry": 0.0, "Vzz_axis": "along c", "isotope": "69Ga", "quadrupole_coupling_size_MHz": 2.85, "highest_NQR_line_MHz": 1.43}, "Ga2": {"Vzz_1e21_V_per_m2": 0.55, "asymmetry": 0.82, "Vzz_axis": "at right angles to c", "isotope": "69Ga", "quadrupole_coupling_size_MHz": 2.27, "highest_NQR_line_MHz": 1.25}, "Ge": {"Vzz_1e21_V_per_m2": -6.6, "asymmetry": 0.0, "isotope": "73Ge", "quadrupole_coupling_size_MHz": 31.3, "highest_NQR_line_MHz": 5.21}}}, "structure": {"cell": {"a": 6.916, "c": 4.049}, "sites": [["Mg", "3f", 0.4111, 0, 0], ["Ga", "1a", 0, 0, 0], ["Ga", "3g", 0.7435, 0, 0.5], ["Ge", "2d", "1/3", "2/3", 0.5]], "relaxed_in": "r²SCAN", "starting_structure": "a calculated one from the Alexandria database"}, "ground_state": {"method": "r²SCAN", "program": "dft", "energy_above_hull_meV_per_atom": 100, "magnetic_order": "none"}, "notes_on_the_results": {"notes": ["At Ga2, a coarser mesh of k-points changes the gradient by 8%.", "By Löwdin's projections, Ga1's p orbital along the axis of Vzz holds 0.74 electrons, and the two across it 0.91 each on average; Ga2's p orbital along the axis of Vzz holds 0.75 electrons, and the two across it 0.76 each on average. These counts move charge from anions to cations, so they compare only between sites with like neighbours, and to about 0.03 electron. In our tests an imbalance of under 0.2 electron followed the gradient poorly.", "At Mg and Ge, a coarser mesh of k-points may change the gradient by up to a quarter, or by 0.04 × 10²¹ V/m² where it is small.", "Where the asymmetry is near 1, Vzz's sign and axis say little."]}, "run_times": {"this_property": ["r²SCAN single point with electric field gradients (9 atoms, 2,880 k-points): 17 s on 16 vCPUs (AMD EPYC).", "r²SCAN single point with electric field gradients (9 atoms, 1,296 k-points): 18 s on 4 vCPUs (AMD EPYC).", "r²SCAN single point (9 atoms, 588 k-points): 27 s on 4 vCPUs (AMD EPYC).", "Together these used 7.5 vCPU-minutes."]}}